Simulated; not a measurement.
{"formula": "LaBi3Mn4O12", "space_group": "Pm", "property": "refractive index and optical absorption", "method": {"name": "r²SCAN+U by independent particles, moved to HSE06's gap, without excitons, local fields, phonons or spin–orbit coupling", "program": "dft", "known_error": "We have no test on magnets, and in our tests on 54 other crystals with direct gaps over 1.2 eV, it missed the refractive index measured below the gap by 3% on average."}, "notes": ["HSE06 can hold up moments and open a false gap in a compound that is really a metal, as many with one d electron or a mixed valence are.", "The onsets share the error of HSE06's gap. In our tests on 44 magnetic insulators of 3d metals, HSE06 missed the measured gap, mostly an edge of absorption, by 0.7 eV on average, and was usually too wide.", "Coordinates of k are in the reciprocal axes of the conventional cell.", "The remaining notes are on the crystal's structure and ground state.", "In our tests on oxides, the gap in r²SCAN with a U missed measured ones by 0.5 eV on average, and was about as often too wide as too narrow.", "r²SCAN+U can choose the wrong magnetic order, or give one to a crystal that really has none."], "caution": "Some of these results are doubtful; see the notes after them.", "structure": {"cell": {"a": 5.452, "b": 7.635, "c": 5.878, "beta": 90.28}, "sites": [["La", "1a", -0.0011, 0, -0.0049], ["Bi", "1a", 0.4787, 0, 0.4999], ["Bi", "1b", 0.4939, 0.5, 0.3665], ["Bi", "1b", 0.9777, 0.5, 0.8662], ["Mn", "2c", 0.4858, 0.252, 0.9324], ["Mn", "2c", 0.9862, 0.2506, 0.4349], ["O", "1a", 0.5635, 0, 0.9087], ["O", "1a", 0.8899, 0, 0.4121], ["O", "1b", 0.0803, 0.5, 0.46], ["O", "1b", 0.3894, 0.5, 0.9672], ["O", "2c", 0.1975, 0.2133, 0.751], ["O", "2c", 0.2724, 0.2048, 0.2533], ["O", "2c", 0.6976, 0.2928, 0.6153], ["O", "2c", 0.7745, 0.2936, 0.1138]], "relaxed_in": "r²SCAN+U (U = 1.7 eV on Mn)", "starting_structure": "a calculated one from the Alexandria database"}, "values": {"refractive_index_at_long_wavelengths": 2.57, "electronic_permittivity": 6.61, "refractive_index_at_589_nm": 2.87, "refractive_index_at_589_nm_by_polarisation": {"along b": 2.78, "at 5° from c": 2.81, "nearly perpendicular to the bc plane": 3.0}, "birefringence_at_long_wavelengths": 0.111, "birefringence_at_589_nm": 0.222, "abbe_number": null, "onset_of_direct_absorption_at_1_per_μm_eV": 2.18, "onset_above_band_gap_eV": 0.58, "onset_of_direct_absorption_at_10_per_μm_eV": 2.64, "direct_absorption_at_589_nm_per_μm": 0.67, "efficiency_of_an_ideal_solar_cell_0.5_μm_thick_by_direct_absorption_percent": 17.6}, "ground_state": {"method": "r²SCAN+U", "program": "dft", "energy_above_hull_meV_per_atom": 27, "magnetic_order": "ferromagnetic"}, "notes_on_the_results": {"notes": ["Every transition is moved up by 1.29 eV, which makes the least direct gap 1.65 eV, as in HSE06. The band gap in HSE06 is 1.60 eV, and without phonons nothing is absorbed between the two.", "The transition across r²SCAN+U's least direct gap, at a point near k = (0.02, 0, 0.2), is forbidden or nearly so: its Kane energy 2|p|²/m is under 0.01 eV. No transition at that point up to 3.0 eV higher has a mean Kane energy of 1 eV.", "Direct absorption that is under 1 per μm, but can still matter in a thick piece, begins at the least direct gap of 1.65 eV.", "Some polarisation reaches 1 per μm at 1.65 eV, but from 1.74 to 2.08 eV none does, and only at 2.39 eV do they all. The first polarisation lies along b and the last at 22° from c, 90° apart. In between, the strongest absorption falls back to 0.34 per μm, at 2.02 eV.", "Up to 9 eV, the mean ε₂, smoothed by 0.1 eV, has peaks of 5.4 at 3.4 eV and 9.4 at 6.8 eV.", "Light of 589 nm lies above the direct gap, so the index there is the real part of a complex one, which we haven't tested and which can change fast with the wavelength. The mean index rises by 0.3621 from 656 to 486 nm, for an Abbe number of 5.2, which doesn't count, since the crystal absorbs at or near those wavelengths.", "Sunlight (AM1.5G) offers 25.5 mA/cm² above the band gap of 1.60 eV, of which a film 500 nm thick on a mirror, with no reflection at its front, absorbs 14.8 by direct transitions. With only the radiative loss of a perfect absorber with that gap, a film's efficiency would be 17.6%. That is as uncertain as the absorption near the edge.", "The shift exceeds the gap that it corrects, so the strength of the absorption near the edge is uncertain. Where that absorption is strong, the index is uncertain too, even at long wavelengths. In a magnet one shift for all transitions is crude, and those within an ion's own shell, which colour many such crystals, are missing. If p, d or f levels of Bi form a band edge, spin–orbit coupling mixes them, which can brighten a weak or forbidden transition, though not one that parity forbids, and can shrink the spread between polarisations. r²SCAN+U misplaces the f levels of La, so the transitions from or to them are unreliable.", "A weaker band lies below the main absorption, and the onset at 1 per μm may be either's.", "The remaining notes are on the crystal's structure and ground state.", "The gap depends on the magnetic order: on the k-points of the final runs in r²SCAN+U, an order with opposed spins at +11.2 meV per Mn has a gap about 1.0 eV wider than the given order's."]}, "run_times": {"this_property": ["HSE06 single point with band energies (20 atoms, 36 k-points, bands at 8 k-points, spin-polarised): 74 s on 16 vCPUs (AMD EPYC).", "r²SCAN+U single point with independent-particle optics (20 atoms, 160 k-points, 80-point k-mesh for the optics, 190 bands, k·p interpolation between the k-points, spin-polarised): 1.9 min on 16 vCPUs (AMD EPYC).", "r²SCAN+U single point with independent-particle optics (20 atoms, 160 k-points, 1 k-point for the optics, 56 empty bands, spin-polarised): 1.8 min on 16 vCPUs (AMD EPYC).", "Together these used 78 vCPU-minutes."]}}